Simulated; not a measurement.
{"formula": "Rb2HgFeBr6", "space_group": "C2/m", "property": "band gap", "method": {"name": "HSE06, without phonons or spin–orbit coupling, but for the values that name the coupling", "program": "dft", "known_error": "In our tests on 44 magnetic insulators of 3d metals, HSE06 missed the measured gap, mostly an edge of absorption, by 0.7 eV on average, and was usually too wide."}, "notes": ["Whether the gap is direct is judged in the zone of the magnetic cell, which is twice as large as the crystal's primitive cell and folds its bands.", "That is with the moments along c, and is only an estimate, since a magnet's band edges may be other states in the two methods.", "The remaining notes are on the crystal's structure and ground state.", "r²SCAN+U+rVV10 can choose the wrong magnetic order, or give one to a crystal that really has none.", "With a U, an order of the d orbitals can distort a crystal far more than it really does."], "structure": {"cell": {"a": 10.353, "b": 11.232, "c": 7.351, "beta": 133.66}, "sites": [["Rb", "4g", 0, 0.2509, 0], ["Hg", "2c", 0, 0, 0.5], ["Fe", "2d", 0, 0.5, 0.5], ["Br", "4h", 0, 0.2699, 0.5], ["Br", "4i", 0.1876, 0, 0.3791], ["Br", "4i", 0.3146, 0, 0.017]], "relaxed_in": "r²SCAN+U+rVV10 (U = 2.5 eV on Fe)", "starting_structure": "a calculated one from the Alexandria database"}, "values": {"band_gap_eV": 1.77, "gap_type": "direct", "least_direct_gap_eV": 1.77, "band_gap_with_spin_orbit_eV": 1.75, "sizes_of_the_largest_moments_within_atomic_spheres_μB": {"Fe": 3.61}}, "ground_state": {"method": "r²SCAN+U+rVV10", "program": "dft", "energy_above_hull_meV_per_atom": 35, "band_gap_eV": 1.29, "band_gap_with_spin_orbit_eV": 1.27, "magnetic_order": "antiferromagnetic"}, "notes_on_the_results": {"notes": ["The gap with spin–orbit coupling is HSE06's, less the 0.02 eV that the coupling takes from the gap in r²SCAN+U+rVV10 on this structure.", "The remaining notes are on the crystal's structure and ground state.", "The crystal's relaxation began in space group R-3 with 10 atoms in the primitive cell, and didn't keep that symmetry."]}, "run_times": {"this_property": ["HSE06 single point with band energies, 2 runs (20 atoms, 12 k-points, bands at 6 k-points, spin-polarised): 87 s to 1.7 min each on 32 vCPUs (Intel Xeon).", "PBEsol+U single point, 2 runs (20 atoms, 4 k-points, spin-polarised): 14 to 33 s each on 4 vCPUs (Intel Xeon).", "PBEsol+U search for the lowest filling of the orbitals (20 atoms, 4 k-points, spin-polarised, light settings): 19 s on 4 vCPUs (Intel Xeon).", "Together these used 1.8 vCPU-hours."]}}